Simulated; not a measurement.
{"formula": "MnRh2", "space_group": "Pnma", "property": "relaxed structure and formation energy", "method": {"name": "r²SCAN", "program": "dft", "known_error": "On magnetic metals in our tests, it missed measured formation enthalpies by 0.08 eV per atom and volumes by 2% on average. Its competing phases and elements may have used any of our builds. Put on one zero, their energies agreed within 0.13 meV per atom in nine of ten, but about one magnetic run in fifty ended in another state."}, "notes": ["A learned potential took the relaxation's first steps, and DFT finished it. No distortion of lower symmetry was looked for, except any that an order of spins or orbitals brings, so the crystal may be unstable against one.", "The hull is built from a list of measured and predicted phases of these elements, in the same method. Most of those were relaxed by a learned potential and then loosely by DFT, which in a few left the potential's cell as it was.", "In our tests the cohesive energies of 22 transition metals missed by 0.4 eV per atom on average, and a compound carries its elements' errors in proportion.", "The states at the Fermi level are averaged over about 0.1 eV.", "A label such as Rh1 counts that element's sites, in the structure's order.", "The formation energy is relative to antiferromagnetic δ-Mn (lower in r²SCAN than its usual form) and fcc Rh.", "Our list of phases has no other structure of this formula, so none was compared.", "r²SCAN can give a metal moments that are too large, or that the real one lacks, and can choose the wrong order.", "r²SCAN's large moments on Mn made several metals' volumes over 5% too large in our tests."], "structure": {"cell": {"a": 5.351, "b": 3.848, "c": 7.991}, "sites": [["Mn", "4c", 0.1324, 0.25, 0.0892], ["Rh", "4c", 0.1158, 0.25, 0.7538], ["Rh", "4c", 0.1322, 0.25, 0.4174]], "relaxed_in": "r²SCAN", "before_relaxation": {"source": "a calculated one from the Alexandria database", "space_group": "Pnma", "cell": {"a": 5.353, "b": 3.868, "c": 8.026}, "sites": [["Mn", "4c", 0.1455, 0.25, 0.0941], ["Rh", "4c", 0.0965, 0.25, 0.761], ["Rh", "4c", 0.1431, 0.25, 0.4243]]}}, "values": {"formation_energy_eV_per_atom": -0.273, "energy_above_hull_meV_per_atom": 18, "cohesive_energy_eV_per_atom": 4.98, "band_gap_eV": 0.0, "states_at_fermi_level_per_eV_per_atom": 0.98, "unenhanced_sommerfeld_coefficient_mJ_per_K2_per_mol_of_atoms": 2.31, "density_g_per_cm3": 10.53, "volume_Å3_per_atom": 13.71, "magnetic_order": "antiferromagnetic", "kind_of_order_is_decided_in_this_method": true, "net_moment_μB_per_formula_unit": 0.0, "dimensions_of_bonding": 3, "is_polar": false, "nearest_neighbours_Å": {"Mn–Rh": 2.62}, "neighbours": {"Mn": "10 Rh at 2.62 to 2.69 Å and 2 Mn at 2.78 Å [cuboctahedron]", "Rh1": "5 Mn (2 at 2.65, 1 at 2.68 and 2 at 2.69 Å) and 7 Rh (2 at 2.68, 3 at 2.69 and 2 at 2.71 Å) [cuboctahedron]", "Rh2": "5 Mn (1 at 2.62 and 4 at 2.68 Å) and 7 Rh (3 at 2.69, 2 at 2.71 and 2 at 2.73 Å) [cuboctahedron]"}, "lowest_mixture_of_other_formulas": [{"formula": "MnRh", "space_group": "Pm-3m", "share_of_atoms": 0.556, "formation_energy_eV_per_atom": -0.42, "structure_is_from": "the Materials Project"}, {"formula": "MnRh7", "space_group": "Fm-3m", "share_of_atoms": 0.444, "formation_energy_eV_per_atom": -0.129, "structure_is_by_analogy": true}], "energy_above_that_mixture_meV_per_atom": 18}, "run_times": {"relaxation_and_ground_state": ["The learned potential PET-OMat, first guess at the structure, which DFT may not use (12 atoms): 12 s on 4 vCPUs (AMD EPYC).", "r²SCAN single point (12 atoms, 48 k-points, spin-polarised): 19 s on 4 vCPUs (Intel Xeon).", "r²SCAN single point, 17 runs (spin-polarised): from 6 s (12 atoms, 288 k-points, light settings) to 76 s (12 atoms, 550 k-points) on 16 vCPUs, summing to 4.8 min.", "r²SCAN relaxation, 3 runs (spin-polarised, 6 steps): from 19 s (12 atoms, 240 k-points) to 39 s (24 atoms, 120 k-points) on 16 vCPUs, summing to 82 s.", "r²SCAN single point with band energies (12 atoms, 550 k-points, bands at 244 k-points, spin-polarised): 1.8 min on 16 vCPUs (Intel Xeon).", "Together these used 2.2 vCPU-hours."]}}